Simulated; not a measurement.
{"material": "amorphous SiO₂/largely crystalline HfO₂ with an oxide layer of 50% Sr and 50% V", "family": "dipole layers between amorphous silica and largely crystalline hafnia", "design": {"dopant": "V", "codopant": "Sr", "share": 50}, "added_cations_1e14_per_cm2": {"Sr": 3.63, "V": 3.63}, "method": "Learned potentials made this structure. NEP89 quenched the two films, and PET-MAD relaxed them, and then, with every mass set to 25 u, melted the middle of the stack at 5000 K, held it at 3200 K for 4.5 ps, cooled it to 1400 K in 9 ps and then to 100 K, and relaxed it. r²SCAN at 500 eV (PAW, Γ point, dipole correction) then relaxed it for up to 12 steps, towards 0.12 eV/Å. Atoms tagged 0 stayed where the potentials put them, and those tagged 2 moved as one body. The undoped stacks' and crystalline oxides' values were calculated beforehand in the DFT code, with the same PAW files. A threshold shift is the vacuum step of a blank, which is the same stack with a layer of HfO₂, less this stack's.", "check_against_measurements": "This method missed its check: for six elements, differences between mean shifts were 0.32 V off, where 0.25 was allowed and predicting no change gives 0.44. That supports a large change's direction, and not its size. The other quantities are unchecked. Measured with Sr alone, in other stacks: the most negative of five caps of unknown dose (Kirsch et al., Applied Physics Letters, 2008), whose shifts were 0.25 to 0.6 V in size (Sivasubramani et al., VLSI Symposium 2007). No measured shift was compared for V.", "limits": "There is no silicon channel, gate metal or fixed charge, and the layer was put at the interface by hand. The potentials have no explicit long-range electrostatics. PET-MAD's energies favour large dipoles more than r²SCAN's do, so it probably exaggerates differences between layers. The slab's free faces can set its gap. The melt's height is fixed by an assumed volume for each oxide, which the added thickness mostly repeats.", "note": "This is one small glass. Its step scatters from glass to glass by 0.6 to 1.2 V, depending on the layer, so only the mean of many is a prediction. A state's shares are as the DFT code divides it among the atoms, and another division would give other shares.", "zero_of_the_shifts": "The blank only adds HfO₂ to HfO₂, which should shift nothing, yet its vacuum step lies 0.26 ± 0.05 V from that of the stack with no layer, for an unknown cause. So the zero of these shifts is unsure by about that much, and those from the blank were mostly more negative than the measured ones.", "threshold_shift_of_all_cells_V": {"mean": -0.648, "standard_error": 0.08, "cells": 126, "mean_from_the_stack_with_no_layer": -0.387}, "r2SCAN": {"vacuum_step_hafnia_less_silica_eV": -1.192, "slab_gap_eV": 2.157, "highest_filled_state_shares": {"O": 0.94, "Si": 0.04, "Hf": 0.0, "Sr": 0.01, "V": 0.0}, "lowest_empty_state_shares": {"O": 0.26, "Si": 0.02, "Hf": 0.0, "Sr": 0.0, "V": 0.73}, "threshold_shift_V": 0.242, "largest_force_left_eV_per_angstrom": 0.057, "dopants": {"Sr": {"effective_coordination_number": 4.92, "oxygen_bond_angstrom": 2.521, "share_of_its_oxygens_on_Si": 0.59, "share_of_its_oxygens_on_Hf": 0.29}, "V": {"effective_coordination_number": 3.65, "oxygen_bond_angstrom": 1.708, "share_of_its_oxygens_on_Si": 0.4, "share_of_its_oxygens_on_Hf": 0.27}}, "Si_O_Si_bridges": 40, "oxygens_on_one_Si": 15, "O_O_bonds": 0}, "structure_from_the_learned_potentials": {"cell_angstrom": [10.5, 10.5, 30.0], "elements": "O O O O Si O O Si O O O Si O O Si O O Si O O O O O O O O O O Si O Si O Si O O Si O Si O O O O Si O Si O O Si O O Si Si Si O O Si O O O O O Si Si O Si Si O Si Si Si O O O O O O O O O O Hf Hf Hf Hf Hf O Hf O O Hf Hf O O O O O O O O Hf O O O Hf Hf O Hf O O Hf Hf O Hf O O Hf O O O O O O Hf O O Hf Hf Hf O O Hf Hf Hf O Hf O O O O O O O O O Sr O O O O Sr O O V O V O O Sr V O O V Sr O O O", "tags": "0100001010110000100011001011011001110111011010101010100011111110001101102121212122212111221212222211221212211112222121111221121121112222111112211111111111111111111111", "positions_angstrom": [[1.927, 1.31, 7.873], [0.898, 8.234, 13.985], [3.949, 4.829, 6.101], [0.362, 1.265, 5.752], [1.901, 1.433, 6.24], [4.692, 8.739, 5.617], [5.645, 7.306, 12.089], [2.369, 4.428, 6.231], [1.236, 2.204, 13.259], [0.579, 6.617, 7.675], [10.448, 6.265, 12.42], [7.233, 4.879, 13.748], [9.398, 4.539, 7.452], [5.057, 4.369, 8.302], [8.849, 8.543, 6.297], [2.846, 0.21, 5.725], [7.835, 10.128, 14.647], [0.757, 1.27, 8.989], [10.086, 7.746, 5.576], [2.122, 8.178, 6.096], [7.734, 1.003, 10.718], [9.616, 4.035, 11.447], [7.41, 8.107, 5.664], [7.438, 3.297, 8.678], [5.609, 2.952, 10.544], [5.612, 6.641, 6.911], [4.804, 7.856, 9.652], [1.778, 8.612, 11.512], [5.364, 5.053, 6.871], [1.821, 4.233, 11.685], [2.194, 3.421, 13.036], [6.166, 9.104, 7.735], [8.04, 3.655, 7.201], [3.751, 3.06, 12.76], [0.546, 5.14, 9.742], [8.755, 7.893, 9.507], [9.86, 1.13, 8.184], [4.5, 6.598, 17.593], [6.21, 3.828, 13.004], [0.642, 2.518, 9.988], [2.357, 2.89, 5.678], [7.25, 8.113, 10.049], [5.992, 7.165, 10.571], [6.804, 4.389, 6.39], [0.599, 3.906, 10.736], [1.598, 4.3, 7.687], [10.477, 10.338, 12.371], [5.981, 8.136, 6.428], [5.54, 1.25, 12.206], [1.528, 5.65, 5.477], [5.221, 2.855, 12.236], [9.491, 1.085, 6.597], [6.174, 4.101, 9.44], [8.904, 10.156, 6.146], [3.611, 9.394, 7.923], [0.962, 7.053, 6.158], [2.032, 4.571, 14.238], [9.845, 8.749, 10.297], [8.974, 6.354, 10.115], [1.115, 0.036, 9.93], [6.322, 5.55, 10.147], [6.194, 0.965, 10.722], [2.322, 8.368, 13.015], [8.875, 8.168, 7.871], [4.966, 9.235, 8.814], [0.256, 5.11, 8.19], [3.223, 9.455, 13.722], [9.202, 5.649, 11.558], [3.306, 9.262, 6.324], [0.507, 9.571, 11.083], [5.275, 0.063, 9.761], [8.444, 2.309, 6.377], [2.549, 6.531, 24.461], [2.501, 0.144, 20.852], [2.545, 1.282, 24.464], [3.792, 6.529, 16.133], [6.047, 8.971, 24.52], [9.578, 5.443, 20.891], [4.294, 1.321, 22.51], [3.654, 5.832, 18.768], [9.548, 5.16, 22.99], [4.298, 2.574, 24.094], [0.798, 7.823, 24.092], [9.584, 4.127, 19.209], [7.796, 7.824, 24.091], [9.572, 7.973, 20.562], [0.797, 6.825, 20.358], [9.578, 0.151, 20.774], [7.796, 1.324, 22.509], [0.798, 2.573, 24.092], [0.776, 1.56, 20.378], [2.548, 8.972, 24.523], [2.439, 4.198, 17.011], [0.799, 4.045, 22.704], [0.793, 1.323, 22.508], [2.548, 3.723, 24.521], [9.546, 6.528, 24.462], [7.795, 6.574, 22.507], [2.56, 2.643, 20.58], [2.494, 9.508, 19.204], [6.046, 6.53, 24.462], [9.548, 3.719, 24.515], [2.645, 8.008, 20.559], [2.55, 10.41, 22.995], [9.589, 9.435, 19.042], [6.047, 1.281, 24.464], [6.047, 5.16, 22.991], [0.877, 0.219, 18.826], [8.002, 5.504, 18.952], [7.845, 6.885, 20.377], [4.351, 1.633, 20.358], [7.797, 9.297, 22.704], [6.047, 10.41, 22.994], [9.548, 8.968, 24.515], [6.048, 3.722, 24.518], [7.783, 1.57, 20.396], [4.295, 6.571, 22.505], [7.852, 8.181, 18.752], [6.057, 0.168, 20.791], [0.754, 2.935, 18.853], [5.958, 5.43, 20.742], [4.297, 4.045, 22.704], [4.297, 7.822, 24.092], [7.794, 0.223, 18.88], [4.266, 0.127, 18.902], [7.798, 2.574, 24.092], [6.124, 9.47, 19.005], [6.174, 4.19, 19.132], [4.297, 9.295, 22.705], [2.545, 5.404, 20.882], [2.422, 4.122, 19.132], [4.27, 6.838, 20.476], [9.549, 10.41, 22.992], [0.801, 9.296, 22.705], [2.548, 5.16, 22.991], [7.797, 4.046, 22.703], [7.767, 3.008, 18.898], [2.723, 6.821, 13.353], [7.701, 1.727, 16.398], [0.85, 8.243, 18.79], [9.537, 2.687, 20.676], [9.548, 1.278, 24.464], [0.796, 6.571, 22.507], [0.73, 5.446, 18.936], [9.091, 1.716, 12.59], [5.895, 5.809, 17.66], [5.977, 7.978, 20.459], [4.371, 3.226, 18.891], [8.31, 3.756, 14.365], [8.246, 6.531, 16.71], [6.777, 5.949, 14.816], [7.933, 5.668, 12.512], [7.817, 10.392, 16.258], [6.06, 2.706, 20.672], [3.184, 4.811, 15.663], [4.457, 3.91, 15.408], [6.419, 9.548, 16.841], [1.122, 0.212, 14.521], [0.889, 6.464, 13.884], [9.256, 9.637, 16.896], [4.442, 8.092, 18.311], [8.863, 2.919, 15.858], [5.266, 7.97, 14.215], [0.036, 6.135, 15.219], [10.118, 1.983, 15.405], [9.281, 4.088, 17.017]]}, "structure_after_r2SCAN": {"cell_angstrom": [10.5, 10.5, 30.0], "elements": "O O O O Si O O Si O O O Si O O Si O O Si O O O O O O O O O O Si O Si O Si O O Si O Si O O O O Si O Si O O Si O O Si Si Si O O Si O O O O O Si Si O Si Si O Si Si Si O O O O O O O O O O Hf Hf Hf Hf Hf O Hf O O Hf Hf O O O O O O O O Hf O O O Hf Hf O Hf O O Hf Hf O Hf O O Hf O O O O O O Hf O O Hf Hf Hf O O Hf Hf Hf O Hf O O O O O O O O O Sr O O O O Sr O O V O V O O Sr V O O V Sr O O O", "tags": "0100001010110000100011001011011001110111011010101010100011111110001101102121212122212111221212222211221212211112222121111221121121112222111112211111111111111111111111", "positions_angstrom": [[1.927, 1.31, 7.873], [0.917, 8.149, 13.994], [3.949, 4.829, 6.101], [0.362, 1.265, 5.752], [1.901, 1.433, 6.24], [4.692, 8.739, 5.617], [5.681, 7.272, 12.098], [2.369, 4.428, 6.231], [1.11, 2.11, 13.078], [0.579, 6.617, 7.675], [10.374, 6.224, 12.45], [7.068, 4.726, 13.734], [9.398, 4.539, 7.452], [5.057, 4.369, 8.302], [8.849, 8.543, 6.297], [2.846, 0.21, 5.725], [7.481, 9.443, 14.714], [0.757, 1.27, 8.989], [10.086, 7.746, 5.576], [2.122, 8.178, 6.096], [7.797, 0.993, 10.539], [9.626, 4.003, 11.412], [7.41, 8.107, 5.664], [7.438, 3.297, 8.678], [5.615, 2.881, 10.491], [5.612, 6.641, 6.911], [4.81, 7.86, 9.66], [1.8, 8.564, 11.496], [5.364, 5.053, 6.871], [1.846, 4.218, 11.642], [2.156, 3.265, 12.909], [6.166, 9.104, 7.735], [8.04, 3.655, 7.201], [3.641, 2.707, 12.57], [0.547, 5.178, 9.737], [8.754, 7.853, 9.503], [9.86, 1.13, 8.184], [4.303, 6.04, 17.604], [5.891, 3.922, 12.939], [0.65, 2.547, 9.939], [2.357, 2.89, 5.678], [7.255, 8.098, 10.045], [5.995, 7.154, 10.575], [6.804, 4.389, 6.39], [0.606, 3.925, 10.703], [1.598, 4.3, 7.687], [10.435, 10.2, 12.376], [5.981, 8.136, 6.428], [5.736, 1.224, 12.19], [1.528, 5.65, 5.477], [5.165, 2.752, 12.171], [9.491, 1.085, 6.597], [6.172, 4.091, 9.432], [8.904, 10.156, 6.146], [3.611, 9.394, 7.923], [0.962, 7.053, 6.158], [2.062, 4.313, 14.178], [9.891, 8.675, 10.252], [8.923, 6.313, 10.149], [1.089, 0.051, 9.964], [6.312, 5.529, 10.148], [6.262, 0.976, 10.64], [2.341, 8.241, 12.987], [8.875, 8.168, 7.871], [4.966, 9.235, 8.814], [0.256, 5.11, 8.19], [3.267, 9.29, 13.719], [9.147, 5.59, 11.586], [3.306, 9.262, 6.324], [0.517, 9.503, 11.07], [5.273, 0.068, 9.752], [8.444, 2.309, 6.377], [2.315, 5.942, 24.454], [2.258, -0.433, 20.851], [2.311, 0.693, 24.457], [3.612, 5.972, 16.143], [5.813, 8.382, 24.512], [9.356, 4.853, 20.88], [4.06, 0.732, 22.502], [3.429, 5.266, 18.753], [9.314, 4.571, 22.982], [4.063, 1.985, 24.086], [0.564, 7.234, 24.084], [9.357, 3.547, 19.197], [7.562, 7.235, 24.084], [9.333, 7.386, 20.564], [0.569, 6.235, 20.351], [9.345, -0.425, 20.771], [7.562, 0.735, 22.502], [0.564, 1.984, 24.085], [0.55, 0.99, 20.369], [2.314, 8.382, 24.516], [2.245, 3.598, 16.964], [0.565, 3.456, 22.696], [0.559, 0.733, 22.5], [2.314, 3.134, 24.514], [9.312, 5.939, 24.454], [7.56, 5.984, 22.499], [2.329, 2.072, 20.556], [2.256, 8.935, 19.215], [5.812, 5.941, 24.454], [9.314, 3.13, 24.507], [2.418, 7.428, 20.55], [2.316, 9.821, 22.987], [9.356, 8.858, 19.068], [5.813, 0.692, 24.457], [5.813, 4.571, 22.983], [0.646, -0.356, 18.819], [7.794, 4.939, 18.943], [7.603, 6.3, 20.383], [4.12, 1.068, 20.354], [7.563, 8.708, 22.696], [5.813, 9.821, 22.986], [9.314, 8.379, 24.508], [5.814, 3.133, 24.511], [7.557, 1.004, 20.393], [4.061, 5.982, 22.497], [7.605, 7.617, 18.773], [5.821, -0.4, 20.788], [0.528, 2.356, 18.826], [5.738, 4.852, 20.734], [4.063, 3.455, 22.697], [4.063, 7.233, 24.084], [7.558, -0.335, 18.876], [4.02, -0.44, 18.908], [7.564, 1.985, 24.085], [5.884, 8.903, 19.034], [5.953, 3.614, 19.124], [4.063, 8.706, 22.698], [2.311, 4.821, 20.861], [2.199, 3.546, 19.092], [4.037, 6.255, 20.479], [9.315, 9.82, 22.984], [0.567, 8.707, 22.698], [2.314, 4.57, 22.984], [7.563, 3.457, 22.695], [7.544, 2.434, 18.882], [2.656, 6.664, 13.289], [7.476, 1.208, 16.3], [0.604, 7.666, 18.801], [9.313, 2.113, 20.664], [9.314, 0.688, 24.457], [0.562, 5.982, 22.5], [0.496, 4.875, 18.908], [9.153, 1.668, 12.43], [5.682, 5.224, 17.671], [5.738, 7.403, 20.481], [4.151, 2.644, 18.881], [7.961, 3.436, 14.326], [8.12, 6.072, 16.766], [6.69, 5.786, 14.841], [7.891, 5.466, 12.548], [7.557, 9.839, 16.294], [5.836, 2.137, 20.668], [3.07, 4.277, 15.678], [4.326, 3.344, 15.391], [6.135, 9.044, 16.885], [1.191, 0.16, 14.43], [0.88, 6.392, 13.882], [8.97, 9.052, 16.925], [4.242, 7.524, 18.322], [8.551, 2.458, 15.734], [5.38, 7.928, 14.266], [0.136, 5.947, 15.245], [9.798, 1.592, 15.112], [9.033, 3.528, 16.949]]}, "run_times": ["melt and quench of 2 cells with the learned potential PET-MAD, 64 runs (166 atoms): 2,007 to 5,670 s each on 4 vCPUs (AMD EPYC, Intel Xeon).", "r²SCAN relaxation, 128 runs (166 atoms): 115 to 1,144 s each on 16 vCPUs (AMD EPYC, Intel Xeon).", "HSE06 single point, 4 runs (166 atoms): 723 to 1,045 s each on 16 vCPUs (AMD EPYC, Intel Xeon)."]}